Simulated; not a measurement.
{"what": "The passage of one S atom through graphene with a six-atom hole (one ring) whose 6 rim atoms are replaced by N.", "series": ["Non-metal atoms through graphene with a six-atom hole (one ring) whose 6 rim atoms are replaced by N (the atom changes)", "S atoms through openings in graphene (the opening changes)"], "method": "Plane-wave PAW DFT in VASP 6.6.1, with Gaussian smearing of 0.05 eV, and a correction of the energy for the cell's dipole. Structures, and every value that names no other method, are from r²SCAN+rVV10 on a shifted 2×2 k-mesh, at its own lattice constant. Structures, paths and vibrations are on quicker settings (450 eV, coarser grids and softer datasets), and the values under energies are single points at 500 eV. At each minimum and top the next lower total moment was tried too. So was the next higher, if the free guest and the empty sheet have that much, if moments were opposed, or if the gap for turning a spin was under 1.2 eV. Where a low-lying state had two or more unpaired electrons on separate atoms, one start with those opposed was tried as well. The values of HSE06+D3(BJ), rev-vdW-DF2, RPBE+D3(0) are single points at those structures, from r²SCAN+rVV10's lowest spin state and any of another total within 0.4 eV, and not their own minima or saddles. D3 is added by the library dftd3, with no three-body term. Each value under energies includes the change that r²SCAN+rVV10 gave on a shifted 4×4 k-mesh. The periodic cell is neutral, with one guest, and the sheet free-standing, with no substrate or field. Spin is collinear, with no spin–orbit coupling. Energies are static, with no zero-point or thermal terms, except where they say so.", "search": "The learned potential PET-MAD-S 1.6 proposed the structures: it dropped the atom on up to ten spots of each face (or of one, where they're alike) and put it at 16 random places in the sheet, all within 3.4 Å of the defect's middle. The minima and tops given here were then relaxed in r²SCAN+rVV10, with every atom free and the cell fixed, by our own optimiser. A hop's images were roughly relaxed across it, each with a spring to its proposed place, and its saddle was then converged with no spring. A saddle's order was tested only in the guest's own vibrations. The atom was also dropped into the widest channel in r²SCAN+rVV10 itself, and straight over the potential's best landing if that lay within the sheet and no other drop had reached it. The path is the lowest over all those hops, which may be joined through copies by symmetry. Hops that looked far lower than the highest weren't climbed. No path was tried on which the atom stays behind in place of one of the sheet's, or carries one away, so a lower route may exist.", "lab_check": "This kind missed its only measured barrier: r²SCAN+rVV10 gives 4.2 eV for H through flat graphene, four times the 1.0 eV that one lab infers for it (Sun et al., arXiv:1912.09220), perhaps of another process. H's binding to graphene is within 3% of a value inferred from its lifetime on graphite, and Si's bond in graphene's vacancy within 4% of its imaged length. Six of seven observed sites or moments are right. The exception is H on h-BN, which is seen on B in a thin film, and here rests unbonded. Nothing is checked for the chalcogenides, or for a barrier at a defect.", "known_errors": "The search can miss a lower path or minimum. Two random cases that were searched again, harder and from another seed, gave the same within 1 meV, which is too few to say how often. The cell's size is still untested for atoms. The other functionals are at the main one's lattice constant, so part of their spread is strain. In graphene and h-BN, RPBE gains about 0.8 eV for each Å by which the sheet's bonds lengthen in all, which can be most of a low barrier, and rev-vdW-DF2 a third of that. ", "definitions": "A minimum counts if the guest has pulled none of the sheet's atoms from its place and lies within 4.2 Å of the defect's axis, or else only where no other was found. A landing is the lowest such one that an atom dropped from that side relaxed into, which can lie within the sheet, or any lower one on the paths at over 0.5 Å from the middle on that side, if the way from there has the same top. A barrier is the path's top over that landing, so it leaves out the energy to get away again afterwards. The binding energy is the free atom's and the empty sheet's, less that of the deepest minimum that counts, which needn't lie on the path. A height is over the sheet's middle plane, as that lies about the atom. ", "empty_sheet": {"cell": "C60N6", "lattice_constant_A": 2.456, "faces_are_alike": true, "widest_straight_channel_radius_to_the_nuclei_A": 2.84, "buckling_A": 0.0, "cell_moment_muB": 0, "about": "It was relaxed from the lowest form that an earlier search, in our DFT code, had found from starts near the plain cut. One whose atoms have hopped to other sites could be lower.", "largest_move_as_the_opening_relaxed_A": 0.07}, "free_atom_moment_muB": {"r²SCAN+rVV10": 2.0, "HSE06+D3(BJ)": 2.0, "rev-vdW-DF2": 2.0, "RPBE+D3(0)": 2.0}, "outcome": "From above the atom relaxes as far as it does from below, so no barrier was found on the way in. What holds it back is the depth of its minimum. In r²SCAN+rVV10 the opening holds the atom 1.2 eV more tightly than the perfect sheet's face does, so getting away costs more than passing.", "energies": {"barrier_from_above_eV": {"r²SCAN+rVV10": 0.0}, "binding_energy_eV": {"r²SCAN+rVV10": 1.78, "HSE06+D3(BJ)": 1.51, "rev-vdW-DF2": 2.03, "RPBE+D3(0)": 1.57}, "deepest_minimum_over_an_adatom_on_the_perfect_sheet_eV": {"r²SCAN+rVV10": -1.21, "HSE06+D3(BJ)": -0.98, "rev-vdW-DF2": -1.19, "RPBE+D3(0)": -0.96}}, "agreement": {"binding_energy": "The 4 functionals span 0.52 eV (29% of r²SCAN+rVV10's value), and agree on the sign."}, "landing_from_above": {"height_A": 0.02, "nearest_neighbours_A": {"N": [1.72]}, "moment_in_the_guest's_paw_sphere_muB": 0.52, "guest_bader_charge_e": 0.56, "largest_move_of_a_sheet_atom_A": 0.05, "cell_moment_muB": {"r²SCAN+rVV10": 1.95, "HSE06+D3(BJ)": 2.0, "rev-vdW-DF2": 1.52, "RPBE+D3(0)": 1.57}, "about_the_moments": "On the finer k-mesh r²SCAN+rVV10 gives the cell 1.23 μB, so these moments come partly from the coarser one."}, "held_in_the_widest_channel": {"about": "In r²SCAN+rVV10 on the quicker settings, with the atom held at the height at which that is narrowest, and all else roughly relaxed on a spring. It needn't be a minimum or a saddle.", "over_the_free_atom_eV": -0.5}, "structures": {"about": "Cartesian positions in Å, from r²SCAN+rVV10, of the guest and then of 24 of the sheet's atoms about its way.", "cell": [[14.737, 0.0, 0.0], [-7.368, 12.762, 0.0], [0.0, 0.0, 14.0]], "empty": ["C -1.17 3.50 0.00", "N 0.00 2.84 0.00", "C -1.22 4.94 0.00", "C 2.45 -2.76 0.00", "N 2.46 -1.42 0.00", "N 2.46 1.42 0.00", "C 3.62 0.74 0.00", "C 1.17 3.50 0.00", "C 2.45 2.76 0.00", "C 1.22 4.94 0.00", "C 3.62 -0.74 0.00", "C -3.67 -3.53 0.00", "C -4.89 -1.41 0.00", "C -4.89 1.41 0.00", "C -3.62 0.74 0.00", "C -2.45 -2.76 0.00", "C -1.17 -3.50 0.00", "C -3.62 -0.74 0.00", "N -2.46 -1.42 0.00", "N -2.46 1.42 0.00", "C -3.67 3.53 0.00", "C -2.45 2.76 0.00", "N 0.00 -2.84 0.00", "C 1.17 -3.50 0.00"], "landing_from_above": ["S -0.94 0.54 0.02", "C -1.17 3.53 0.01", "N 0.00 2.87 0.01", "C -1.22 4.96 0.00", "C 2.45 -2.76 0.00", "N 2.45 -1.41 0.01", "N 2.45 1.42 0.01", "C 3.61 0.74 0.00", "C 1.18 3.51 0.01", "C 2.46 2.77 0.01", "C 1.23 4.95 0.00", "C 3.61 -0.74 0.00", "C -3.67 -3.54 0.00", "C -4.91 -1.42 0.00", "C -4.88 1.40 0.00", "C -3.64 0.70 0.00", "C -2.45 -2.78 0.00", "C -1.17 -3.51 0.00", "C -3.64 -0.75 0.00", "N -2.49 -1.44 0.00", "N -2.43 1.40 0.01", "C -3.65 3.52 0.00", "C -2.42 2.80 0.01", "N -0.01 -2.84 0.00", "C 1.16 -3.50 0.00"]}, "run_times": ["r²SCAN+rVV10 relaxations of the perfect sheet's unit in VASP, at eight lattice constants (2 atoms): 292 s on 8 vCPUs (AMD EPYC).", "r²SCAN+rVV10 relaxation in VASP, with any trials of other spin states, 7 runs (66 to 67 atoms): 354 to 11,821 s each on 16 vCPUs (AMD EPYC, Intel Xeon).", "a search for resting places and paths, by the learned potential PET-MAD-S 1.6 (67 atoms): 166 s on 8 vCPUs (AMD EPYC).", "r²SCAN+rVV10 relaxation of one image across its path, in VASP (67 atoms): 3,094 s on 16 vCPUs (AMD EPYC).", "single points in VASP, with any trials of other spin states, by r²SCAN+rVV10, rev-vdW-DF2, RPBE+D3(0), 2 runs (66 to 67 atoms): 1,938 to 8,959 s each on 16 vCPUs (Intel Xeon).", "single points in VASP, with any trials of other spin states, by r²SCAN+rVV10, HSE06+D3(BJ), 2 runs (66 to 67 atoms): 1,543 to 6,620 s each on 32 vCPUs (AMD EPYC).", "single points in VASP, with any trials of other spin states, by r²SCAN+rVV10 (67 atoms): 3,862 s on 16 vCPUs (AMD EPYC).", "single points in VASP, with any trials of other spin states, by r²SCAN+rVV10, rev-vdW-DF2, RPBE+D3(0) (1 atoms): 603 s on 8 vCPUs (AMD EPYC).", "single points in VASP, with any trials of other spin states, by r²SCAN+rVV10, HSE06+D3(BJ) (1 atoms): 312 s on 8 vCPUs (AMD EPYC).", "single points in VASP, with any trials of other spin states, by r²SCAN+rVV10 (1 atoms): 139 s on 8 vCPUs (AMD EPYC)."]}